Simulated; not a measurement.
{"formula": "Rb2HfBr5F", "space_group": "I4mm", "property": "electric field gradients and quadrupole couplings", "method": {"name": "r²SCAN+rVV10", "program": "dft", "known_error": "In our tests on 74 crystals, 83 quadrupole couplings of various elements lay typically 10% from the measured ones, and within 25% four times in five, though small ones can be far off."}, "notes": ["The gradients are for atoms at rest. Vzz is the tensor's principal value of largest size. A coupling is the size of eQVzz/h, for the isotope's tabulated quadrupole moment Q (Stone, IAEA, INDC(NDS)-0833, 2021). A site's number counts its element's sites in the structure's order.", "Spin–orbit coupling is left out, which can move the gradients at and beside Hf. In our tests it moved some heavy elements' by next to nothing, and Bi's in Bi₂Se₃ by over half.", "The remaining notes are on the crystal's structure and ground state.", "The gap of a halide in r²SCAN+rVV10 is typically 25 to 35% too narrow, by our tests.", "With spin–orbit coupling a gap in r²SCAN+rVV10 is usually too narrow, so it needn't be nearer the real one than the gap without."], "structure": {"cell": {"a": 7.512, "c": 10.13}, "sites": [["Rb", "4b", 0, 0.5, 0], ["Hf", "2a", 0, 0, 0.2461], ["Br", "2a", 0, 0, 0.5048], ["Br", "8c", 0.2465, 0.2465, 0.2499], ["F", "2a", 0, 0, 0.0554]], "relaxed_in": "r²SCAN+rVV10", "starting_structure": "a calculated one from the Alexandria database"}, "values": {"sites": {"Rb": {"Vzz_1e21_V_per_m2": 1.42, "asymmetry": 0.25, "isotope": "87Rb", "quadrupole_coupling_size_MHz": 4.58, "highest_NQR_line_MHz": 2.31}, "Hf": {"Vzz_1e21_V_per_m2": -25.9, "asymmetry": 0.0, "isotope": "177Hf", "quadrupole_coupling_size_MHz": 2107, "highest_NQR_line_MHz": 452}, "Br1": {"Vzz_1e21_V_per_m2": 8.23, "asymmetry": 0.0, "Vzz_axis": "along c (towards a neighbouring Hf)", "isotope": "79Br", "quadrupole_coupling_size_MHz": 61.4, "highest_NQR_line_MHz": 30.7}, "Br2": {"Vzz_1e21_V_per_m2": 11.9, "asymmetry": 0.15, "Vzz_axis": "at right angles to c (towards a neighbouring Hf)", "isotope": "79Br", "quadrupole_coupling_size_MHz": 88.6, "highest_NQR_line_MHz": 44.5}, "F": {"Vzz_1e21_V_per_m2": 1.63, "asymmetry": 0.0}}}, "ground_state": {"method": "r²SCAN+rVV10", "program": "dft", "energy_above_hull_meV_per_atom": 38, "magnetic_order": "none"}, "notes_on_the_results": {"notes": ["By Löwdin's projections, Br1's p orbital along the axis of Vzz holds 1.77 electrons, and the two across it 1.87 each on average; Br2's p orbital along the axis of Vzz holds 1.74 electrons, and the two across it 1.88 each on average. These counts move charge from anions to cations, so they compare only between sites with like neighbours, and to about 0.03 electron. In our tests an imbalance of under 0.2 electron followed the gradient poorly."]}, "run_times": {"this_property": ["r²SCAN+rVV10 single point with electric field gradients (9 atoms, 5×5×5 k-mesh): 20 s on 4 vCPUs (AMD EPYC).", "r²SCAN+rVV10 single point (9 atoms, 5×5×5 k-mesh): 28 s on 4 vCPUs (Intel Xeon).", "Together these used 3.2 vCPU-minutes."]}}